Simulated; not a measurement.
{"property": "core-level binding energies and their shifts (XPS)", "surface": "hydroxylated monoclinic HfO₂(-111), with 2.3 terminal OH and 2.3 bridging OH per nm²", "species": "What this step leaves on the surface.", "step": "First ligand exchange, on hydroxylated monoclinic HfO₂(-111), with 2.3 terminal OH and 2.3 bridging OH per nm²: SiPh(OMe)₃ binds at O–H and loses OMe as MeOH", "equation": "O–H* + SiPh(OMe)₃ → O–SiPh(OMe)₂* + MeOH", "notation": "A star marks what is bound to the surface. Ph is phenyl and OMe is methoxo.", "molecules": ["SiPh(OMe)₃, trimethoxy(phenyl)silane", "MeOH, methanol"], "structure_from": "r²SCAN+rVV10 in our DFT code relaxed it, after a search with a learned potential. In that functional the step's energy is -2.06 eV, where a negative one is downhill. That doesn't show that the step occurs, and the product may have lower forms.", "series": ["Core levels after a step on several surfaces: SiPh(OMe)₃ binds at X–H and loses OMe as MeOH, changing the surface", "Core levels after a step on hydroxylated monoclinic HfO₂(-111), with 2.3 terminal OH and 2.3 bridging OH per nm²: a precursor of Si binds at O–H and loses OMe as MeOH, changing the rest of the precursor"], "slab": "The slab was cut from the bulk crystal, with 3 trilayers, of which the lowest is held. Water was split on it, at places that were sought with the learned potential PET-MAD and ranked in r²SCAN+rVV10. Its back has the same ending, which is held too. Here its cell has 80 O, 36 Hf, 22 H, Si and 8 C in all, on 1.31 nm², which makes 0.76 of the added species per nm². A terminal OH can lean over to bridge two Hf at almost no change of energy, so an adsorbate can move it. On the like face of ZrO₂ every OH is bridging.", "definition": "A binding energy is the energy that takes one electron out of that atom's core shell, with the other electrons relaxed and the nuclei held, as in the main line of an X-ray photoelectron spectrum (XPS). It counts from the clean face's vacuum level, with the substrate's own lines held where they are on the clean face, as spectra are aligned in practice. A measured spectrum counts from the sample's Fermi level, and so lies several eV lower, so it's the distances between the lines here, the substrate's included, that compare with one. A shift is this line less the other, so that a positive one is a higher binding energy. Its initial-state part is the change in the depth of the shell's Kohn–Sham level without a hole, and its final-state part is the rest, which is negative where the hole is better screened. Satellites, multiplets and vibrations are left out.", "method": "Plane-wave PAW DFT in VASP 6.6.1, in r²SCAN, HSE06 and PBEsol, all on that one structure, with a cutoff of 450 eV, real-space projectors, Gaussian smearing of 0.05 eV, the Γ point, and the Coulomb kernel cut off across the vacuum. The PAW files are O, Hf_sv_GW, H, Si_GW and C. Each energy is the difference of two self-consistent total energies, with and without the hole (ΔSCF). The hole is spherical and has no spin, and the rest of the core is frozen. The runs have no spin. The electron leaves the slab. Our own classical correction turns the thin slab, with a hole in every cell, into a thick solid with one hole. It treats the hole as a charge in a layered dielectric (after Komsa and Pasquarello, Phys. Rev. Lett. 110, 095505, 2013), whose permittivity is the slab's own answer to a field in r²SCAN. With a hole the bands' fillings are held, with few or no empty bands, so VASP's warnings of too few bands and of their order are expected. The energy is minimised until a step gains under 3 meV, or for at most 16 steps (twice, if those still gain over 30), in PBEsol from the ground state's orbitals, and then in each other functional from the last one's. That aims at the state which grows out of the ground state, though where the hole pulls an empty level down, electrons can drift into it. Charges are Bader's, from critic2, and count the hole's own. They're only a rough guide to a shift, since a hole makes its atom's basin swell, and the border between two atoms of one element moves easily. So a species' gain of Bader electrons overstates what the hole draws from the slab, most of all where its atom is bonded to the surface. A bond here is a distance within about 0.4 Å of the sum of two covalent radii. For H that is 0.3 Å, so a line's fragment may be named without an H that bridges to the surface.", "scale": "The calculation gives only differences, so each functional is made to match one measured line of each element, which no shift depends on: Si 2p3/2 at 107.1 eV in SiH4 gas (our estimate from the 107.3 eV that Ozaki et al., 2016 give for Si 2p, which we take for the doublet's centre); O 1s at 539.9 eV in H2O gas (as given by Ozaki et al., 2016); C 1s at 290.84 eV in CH4 gas (as given by Wang and Chong, 2025); Hf 4f7/2 at 14.2 eV from the Fermi level in hafnium (as given by the X-Ray Data Booklet), with HSE06 made to match r²SCAN on HfCl4 gas instead. ", "known_errors": "Our lab check was on OH, water and small molecules on oxides, half of them on TiO₂. r²SCAN missed 14 measured shifts between two lines of one element in one sample by 0.30 eV on average, or 11% of their mean size (HSE06 by 0.31 eV and PBEsol by 0.29 eV), and by 1.1 at most, and had the right sign in 14 of the 14 of 0.2 eV or more. It missed 4 distances between lines of unlike elements by 0.34 eV on average, or 0.16% (HSE06 by 0.26 eV and PBEsol by 0.53 eV), and by 0.5 at most. That met our own marks. It had no case like this one, with such a species on this sort of substrate, so these values' errors may be larger. A transition metal's own line in a compound is less sure: r²SCAN missed 6 measured shifts of Ti, Cr, Fe and Co between gases by 0.45 eV on average, or 18% (HSE06 by 0.30 eV). The scale of Hf is set in a metallic crystal, and carries over to other materials less well. On such scales r²SCAN's binding energies of gases were off from measurements by -0.1 to +0.1 eV for Sn, -1.2 to -0.3 eV for Ti, -1.1 to -0.3 eV for Cr, +0.3 to +0.4 eV for Fe and +0.2 to +0.9 eV for Co (at most 0.3%), and no other element was tested. A distance between such a line and another element's has that error too, and shifts between like compounds should be surer. On the molecules by which we chose the PAW files, r²SCAN's shifts differed on average from those of all-electron PySCF, whose whole core relaxes, by 0.18 eV for Si (7%; 6 molecules; 0.11 eV in the final-state part alone), 0.03 eV for O (2%; 8 molecules; 0.05 eV in the final-state part alone), 0.05 eV for C (1%; 10 molecules; 0.03 eV in the final-state part alone) and 0.04 eV for Hf (2%; 3 molecules; 0.25 eV in the final-state part alone). In tests on a few insulators and semiconductors, a line moved by 0.03 eV on average and 0.16 at most with the holes twice as far apart, at the same coverage (21 holes, in PBEsol); by 0.03 eV on average and 0.10 at most with a thicker slab (9 holes, in PBEsol); by 0.01 eV on average and 0.08 at most with a finer k-mesh (15 holes, in PBEsol); by 0.03 eV on average and 0.13 at most with a cutoff of 600 eV and exact projectors (9 holes, in r²SCAN). Between our thin slabs of one compound, the distance of the substrate's own lines from each other varies by up to about 0.4 eV (0.7 in SrTiO₃). No shift of a surface species from a free molecule was checked against measurements, and such a one also has the error of the face's vacuum level. The lines are for this coverage, and include the field of the species in the other cells. In three PBEsol tests outside metals, a quarter of the coverage moved a line by 0.14 to 0.37 eV, or 14 to 27% of the species' change to the vacuum level. A line also depends on its structure: bonds 0.02 Å shorter moved one molecule's Hf 4f by 0.22 eV.", "substrate": {"about": "Its own lines are of a hole on one atom near the clean slab's middle, which is only 5 Å under its outermost atoms, moved by their initial-state shifts to the mean of that element's atoms there.", "binding_energy_eV": {"Hf 4f7/2": {"r²SCAN": 21.33, "HSE06": 21.31, "PBEsol": 20.97}, "O 1s": {"r²SCAN": 535.2, "HSE06": 535.2, "PBEsol": 535.35}}, "standard_deviation_of_those_atoms'_levels_in_r²SCAN_eV": {"Hf": 0.05, "O": 0.21}, "electronic_permittivity_in_the_slab's_middle_in_r²SCAN": 4.4, "change_of_the_vacuum_level_from_the_clean_face's_in_r²SCAN_eV": -0.34}, "lines": [{"line": "Si 2p3/2", "atom": "Si1", "which_is": "Si in C8H11O2Si, bonded to 2 O and C, and to 2 O of the surface", "atoms_like_it_with_itself": 1, "bond_lengths_ang": {"O": [1.77, 1.8], "C": [1.89], "surface O": [1.65, 1.8]}, "height_over_the_clean_face's_outermost_heavy_atom_ang": 0.4, "binding_energy_eV": {"r²SCAN": 106.73, "HSE06": 106.8, "PBEsol": 106.56}, "shifts": [{"from": "free SiPh(OMe)3's Si bonded to 3 O and C", "eV": {"r²SCAN": -0.38, "HSE06": -0.37, "PBEsol": -0.46}, "initial-state_part_in_r²SCAN_eV": 1.0, "final-state_part_in_r²SCAN_eV": -1.38}], "in_r²SCAN": {"bader_charge_without_and_with_the_hole_e": [3.12, 2.89], "species'_gain_of_bader_electrons_with_the_hole": 0.42, "correction_for_the_hole's_images_already_included_eV": 2.79}}, {"line": "O 1s", "atom": "O2", "which_is": "O in C8H11O2Si, bonded to C and Si, and to Hf of the surface", "atoms_like_it_with_itself": 2, "bond_lengths_ang": {"C": [1.44], "Si": [1.77], "surface Hf": [2.21]}, "height_over_the_clean_face's_outermost_heavy_atom_ang": 0.3, "binding_energy_eV": {"r²SCAN": 537.11, "HSE06": 537.09, "PBEsol": 537.18}, "shifts": [{"from": "the substrate's own line", "eV": {"r²SCAN": 1.91, "HSE06": 1.89, "PBEsol": 1.84}, "initial-state_part_in_r²SCAN_eV": 1.04, "final-state_part_in_r²SCAN_eV": 0.87}, {"from": "free SiPh(OMe)3's O bonded to C and Si", "eV": {"r²SCAN": -0.68, "HSE06": -0.69, "PBEsol": -0.71}, "initial-state_part_in_r²SCAN_eV": 0.98, "final-state_part_in_r²SCAN_eV": -1.66}], "in_r²SCAN": {"bader_charge_without_and_with_the_hole_e": [-1.36, -0.8], "species'_gain_of_bader_electrons_with_the_hole": 0.19, "range_of_the_like_atoms'_initial-state_shifts_from_this_one_eV": [0.0, 0.18], "correction_for_the_hole's_images_already_included_eV": 2.76}}, {"line": "C 1s", "atom": "C3", "which_is": "C in C8H11O2Si, bonded to 3 H and O", "atoms_like_it_with_itself": 2, "bond_lengths_ang": {"H": [1.09, 1.09, 1.09], "O": [1.44]}, "height_over_the_clean_face's_outermost_heavy_atom_ang": 1.3, "binding_energy_eV": {"r²SCAN": 291.0, "HSE06": 291.04, "PBEsol": 290.91}, "shifts": [{"from": "free SiPh(OMe)3's C bonded to 3 H and O", "eV": {"r²SCAN": -1.13, "HSE06": -1.12, "PBEsol": -1.17}, "initial-state_part_in_r²SCAN_eV": 0.19, "final-state_part_in_r²SCAN_eV": -1.32}], "in_r²SCAN": {"bader_charge_without_and_with_the_hole_e": [0.45, -0.59], "species'_gain_of_bader_electrons_with_the_hole": 0.15, "range_of_the_like_atoms'_initial-state_shifts_from_this_one_eV": [0.0, 0.07], "correction_for_the_hole's_images_already_included_eV": 2.83}}, {"line": "C 1s", "atom": "C4", "which_is": "C in C8H11O2Si, bonded to 2 C and Si", "atoms_like_it_with_itself": 1, "bond_lengths_ang": {"C": [1.4, 1.4], "Si": [1.89]}, "height_over_the_clean_face's_outermost_heavy_atom_ang": 2.3, "binding_energy_eV": {"r²SCAN": 288.68, "HSE06": 288.78, "PBEsol": 288.86}, "shifts": [{"from": "free SiPh(OMe)3's C bonded to 2 C and Si", "eV": {"r²SCAN": -0.93, "HSE06": -0.91, "PBEsol": -0.92}, "initial-state_part_in_r²SCAN_eV": -0.01, "final-state_part_in_r²SCAN_eV": -0.92}], "in_r²SCAN": {"bader_charge_without_and_with_the_hole_e": [-0.65, -1.45], "species'_gain_of_bader_electrons_with_the_hole": 0.14, "correction_for_the_hole's_images_already_included_eV": 3.09}}, {"line": "C 1s", "atom": "C5", "which_is": "C in C8H11O2Si, bonded to H and 2 C", "atoms_like_it_with_itself": 5, "bond_lengths_ang": {"H": [1.08], "C": [1.39, 1.39]}, "height_over_the_clean_face's_outermost_heavy_atom_ang": 4.4, "binding_energy_eV": {"r²SCAN": 289.54, "HSE06": 289.6, "PBEsol": 289.61}, "shifts": [{"from": "free SiPh(OMe)3's C bonded to H and 2 C (the mean of 5 such atoms, at 290.14 eV in r²SCAN, which lie from 290.06 to 290.19)", "eV": {"r²SCAN": -0.6, "HSE06": -0.59, "PBEsol": -0.61}, "initial-state_part_in_r²SCAN_eV": 0.13, "final-state_part_in_r²SCAN_eV": -0.73}], "in_r²SCAN": {"bader_charge_without_and_with_the_hole_e": [0.04, -1.24], "species'_gain_of_bader_electrons_with_the_hole": 0.11, "range_of_the_like_atoms'_initial-state_shifts_from_this_one_eV": [-0.08, 0.04], "correction_for_the_hole's_images_already_included_eV": 3.19}}, {"line": "Hf 4f7/2", "atom": "Hf6", "which_is": "surface Hf bonded to 6 O, and to O of the species", "atoms_like_it_with_itself": 2, "bond_lengths_ang": {"O": [2.05, 2.08, 2.11, 2.13, 2.22, 2.26], "species O": [2.21]}, "height_over_the_clean_face's_outermost_heavy_atom_ang": -1.8, "binding_energy_eV": {"r²SCAN": 21.38, "HSE06": 21.37, "PBEsol": 21.02}, "shifts": [{"from": "the substrate's own line", "eV": {"r²SCAN": 0.05, "HSE06": 0.06, "PBEsol": 0.04}, "initial-state_part_in_r²SCAN_eV": -0.01, "final-state_part_in_r²SCAN_eV": 0.06}], "in_r²SCAN": {"bader_charge_without_and_with_the_hole_e": [2.66, 2.81], "correction_for_the_hole's_images_already_included_eV": 2.48}}, {"line": "O 1s", "atom": "O7", "which_is": "surface O bonded to 3 Hf, and to Si of the species", "atoms_like_it_with_itself": 1, "bond_lengths_ang": {"Hf": [2.22, 2.22, 2.3], "species Si": [1.8]}, "height_over_the_clean_face's_outermost_heavy_atom_ang": -1.3, "binding_energy_eV": {"r²SCAN": 535.56, "HSE06": 535.57, "PBEsol": 535.7}, "shifts": [{"from": "the substrate's own line", "eV": {"r²SCAN": 0.36, "HSE06": 0.38, "PBEsol": 0.35}, "initial-state_part_in_r²SCAN_eV": -0.04, "final-state_part_in_r²SCAN_eV": 0.4}], "in_r²SCAN": {"bader_charge_without_and_with_the_hole_e": [-1.46, -0.88], "correction_for_the_hole's_images_already_included_eV": 2.57}}, {"line": "O 1s", "atom": "O8", "which_is": "surface O bonded to Hf, and to Si of the species", "atoms_like_it_with_itself": 1, "bond_lengths_ang": {"Hf": [2.04], "species Si": [1.65]}, "hydrogen_bonds": ["accepted from O, 1.97 Å from the H"], "height_over_the_clean_face's_outermost_heavy_atom_ang": 0.0, "binding_energy_eV": {"r²SCAN": 535.18, "HSE06": 535.16, "PBEsol": 535.29}, "shifts": [{"from": "the substrate's own line", "eV": {"r²SCAN": -0.02, "HSE06": -0.04, "PBEsol": -0.06}, "initial-state_part_in_r²SCAN_eV": -0.58, "final-state_part_in_r²SCAN_eV": 0.56}], "in_r²SCAN": {"bader_charge_without_and_with_the_hole_e": [-1.47, -0.85], "correction_for_the_hole's_images_already_included_eV": 2.67}}], "agreement_of_the_functionals": {"shifts_whose_sign_they_agree_on": 7, "shifts_whose_sign_they_disagree_on": 0, "other_shifts_within_0.1_eV_of_zero_in_one_or_more": 2, "their_mean_span": "0.04 eV, or 6% of the shifts' mean size"}, "clean_face's_top_atoms'_binding_energies_in_r²SCAN_eV": ["O bonded to H and Hf, 0.0 Å deep: 535.96", "Hf bonded to 7 O, 1.9 Å deep: 21.28", "Hf bonded to 7 O, 2.2 Å deep: 21.59", "O bonded to H and 2 Hf, 0.6 Å deep: 536.22", "O bonded to 3 Hf, 1.3 Å deep: 534.75", "O bonded to 3 Hf, 1.2 Å deep: 535.15", "Hf bonded to 6 O, 1.9 Å deep: 21.52", "O bonded to 4 Hf, 2.8 Å deep: 535.51", "O bonded to 3 Hf, 2.0 Å deep: 534.75", "O bonded to 3 Hf, 1.7 Å deep: 535.11", "O bonded to 3 Hf, 3.2 Å deep: 535.19"], "structure": {"about": "In Å, with z along the outward normal. The atoms with lines are numbered, and the rest of the species and the slab's nearest atoms follow.", "cell_ang": [[11.87, 0.0, 0.0], [-4.945, 11.033, 0.0], [0.0, 0.0, 27.0]], "atoms": ["Si1 0.00 0.00 0.00", "O2 0.78 -1.59 -0.12", "C3 0.81 -2.63 0.87", "C4 -0.01 -0.03 1.89", "C5 -1.20 -0.36 3.99", "Hf6 0.93 -2.02 -2.28", "O7 0.52 0.09 -1.72", "O8 -1.58 -0.05 -0.45", "C 1.16 0.15 2.63", "C 1.16 0.07 4.02", "C -0.02 -0.18 4.70", "C -1.19 -0.29 2.60", "H 2.10 0.34 2.12", "H 2.09 0.22 4.57", "H -0.03 -0.24 5.79", "H -2.13 -0.56 4.51", "H -2.12 -0.43 2.05", "C 0.30 2.68 0.98", "O 0.52 1.72 -0.07", "H 0.16 3.65 0.52", "H 1.17 2.70 1.65", "H -0.58 2.41 1.55", "H 1.18 -2.24 1.81", "H -0.19 -3.05 1.00", "H 1.51 -3.39 0.51", "H -2.61 -1.72 -0.67", "Hf -1.64 0.49 -2.42", "O 0.96 -2.18 -4.33", "O 2.03 -3.78 -2.40", "O 2.94 -1.40 -2.21", "O -0.34 -3.60 -1.65", "Hf 1.42 2.10 -2.03", "O 0.34 3.98 -1.67", "O -1.13 -1.49 -3.05", "O 3.76 -3.84 -0.46", "O -0.37 2.06 -3.22", "H 2.97 -5.37 -0.71", "O 2.37 1.06 -3.56", "O -3.59 -0.06 -2.38", "O 3.17 1.26 -1.09", "O -3.15 -2.43 -1.08", "H 4.56 -3.88 0.07", "O -2.69 2.32 -2.20", "H 3.68 1.98 -0.66", "Hf 4.01 -3.21 -2.39", "O 2.45 -6.13 -1.09", "Hf -2.11 -3.48 -2.69", "Hf 0.75 -5.40 -2.15", "Hf -0.80 -1.37 -5.17"]}, "run_times": ["the ground state of a slab in VASP, in PBEsol and then r²SCAN and then HSE06, with its answer to a field (147 atoms): 5,930 s on 16 vCPUs (AMD EPYC).", "a core hole of a slab in VASP, in PBEsol and then r²SCAN and then HSE06, 8 runs (147 atoms): 2,021 to 3,630 s each on 16 vCPUs (AMD EPYC)."]}